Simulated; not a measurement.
{"formula": "C10H14AgNO6S", "space_group": "P2_1", "property": "spin–orbit splittings at the band edges", "method": {"name": "r²SCAN with spin–orbit coupling", "program": "dft", "known_error": "In our tests on 11 semiconductors with no atom heavier than tellurium, r²SCAN's split-off energies were typically 5% under the measured ones (in Carrier and Wei, arXiv:cond-mat/0403409), while its gaps are usually too narrow, and its spin splittings have had only one test against measurement (Sakano et al., arXiv:1205.3005)."}, "notes": ["The bands, and so the gap, were made self-consistent with spin–orbit coupling, with no atom moved.", "The remaining notes are on the crystal's structure and ground state.", "r²SCAN+rVV10 puts Cu's and Ag's filled d levels too high, so such a compound's gap is typically 0.6 to 1.1 eV too narrow, and can close."], "caution": "The crystal's structure or ground state is in some doubt; see the notes after the results.", "structure": {"cell": {"a": 9.161, "b": 8.489, "c": 8.978, "beta": 118.56}, "sites": [["Ag", "2a", 0.2553, -0.0189, 0.2595], ["C", "2a", 0.0606, 0.6267, 0.0716], ["C", "2a", 0.0899, 0.5415, 0.2146], ["C", "2a", 0.1876, 0.6384, 0.0248], ["C", "2a", 0.2392, 0.4573, 0.3059], ["C", "2a", 0.2653, 0.3646, 0.4474], ["C", "2a", 0.3332, 0.5571, 0.1109], ["C", "2a", 0.3626, 0.4592, 0.2503], ["C", "2a", 0.4064, 0.2759, 0.5313], ["C", "2a", 0.4726, 0.7739, 0.5235], ["C", "2a", 0.4958, 0.8615, 0.6628], ["O", "2a", 0.0497, 0.9661, 0.3248], ["O", "2a", 0.2574, 0.6922, 0.6562], ["O", "2a", 0.2356, 0.9775, 0.6736], ["O", "2a", 0.2415, 0.2712, 0.8168], ["O", "2a", 0.4335, 1.0175, 0.1589], ["O", "2a", 0.4357, 0.831, 0.9187], ["N", "2a", 0.0925, 0.1928, 1.0324], ["H", "2a", -0.0036, 0.535, 0.2559], ["H", "2a", 0.0895, 0.284, 0.1035], ["H", "2a", 0.0944, 0.9648, 0.4476], ["H", "2a", 0.0482, 0.3984, 0.7248], ["H", "2a", 0.1628, 0.2159, 0.9749], ["H", "2a", 0.1713, 0.3644, 0.4882], ["H", "2a", 0.1656, 0.7078, 0.9145], ["H", "2a", 0.2467, 0.1689, 0.77], ["H", "2a", 0.4282, 0.9463, 0.0705], ["H", "2a", 0.3659, 0.6967, 0.4635], ["H", "2a", 0.3517, 0.2888, 0.9122], ["H", "2a", 0.4255, 0.2058, 0.6397], ["H", "2a", 0.4257, 0.568, 0.0693], ["H", "2a", 0.5504, 1.0389, 0.2347], ["S", "2a", 0.3445, 0.8376, 0.7323]], "relaxed_in": "r²SCAN+rVV10", "starting_structure": "a measured one from the Crystallography Open Database"}, "values": {"r²SCAN_gap_without_the_coupling_eV": 2.42, "r²SCAN_gap_with_the_coupling_eV": 2.41, "valence_top_at": "Γ", "conduction_bottom_at": "Γ", "valence_spin_splitting_meV": 0, "valence_spin_splitting_coefficient_α_eV_Å": "under 0.05", "conduction_spin_splitting_meV": 0, "conduction_spin_splitting_coefficient_α_eV_Å": "under 0.05"}, "ground_state": {"method": "r²SCAN+rVV10", "program": "dft", "energy_above_hull_meV_per_atom": 179, "magnetic_order": "none"}, "notes_on_the_results": {"notes": ["Without the coupling, neither edge is a threefold level that lies clear of the other bands, so no split-off energy is given.", "Spins at the valence edge: the band's two branches lie within 1 meV of each other. Near Γ they have no splitting that is linear in k, or one with a coefficient under 0.05 eV Å. The fit gives about 0.024, which is too small to be resolved here.", "Spins at the conduction edge: the band's two branches lie within 1 meV of each other. Near Γ they have no splitting that is linear in k, or one with a coefficient under 0.05 eV Å. The fit gives about 0.007, which is too small to be resolved here.", "The remaining notes are on the crystal's structure and ground state.", "The crystal's relaxation moved far from the starting structure.", "Its volume ends 10% smaller and its cell's c ends 6% shorter than in the measured structure from which it began. The calculation leaves out thermal and zero-point expansion."]}, "run_times": {"this_property": ["r²SCAN single point, 2 runs (66 atoms): 14 s (16 k-points) and 44 s (72 k-points) on 16 vCPUs (Intel Xeon).", "r²SCAN single point with band energies, 2 runs (66 atoms, 16 k-points): 45 s (bands at 25 k-points) and 72 s (bands at 68 k-points) on 16 vCPUs (Intel Xeon).", "r²SCAN+SOC single point with band energies (66 atoms, 16 k-points, with a search for the band edges over many further k-points): 5.2 min on 16 vCPUs (Intel Xeon).", "Together these used 2.2 vCPU-hours."]}}